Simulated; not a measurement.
{"formula": "Ti3TaNb", "space_group": "C2/m", "property": "altermagnetism and spin splitting", "method": {"name": "r²SCAN", "program": "dft", "known_error": "Its classing of a given order agreed with a second analysis for all 137 antiferromagnets in our tests, so it is as sure as the calculated order and structure."}, "notes": ["In the calculated order, spins are parallel out to 2.81 Å, and opposed in all of the Ti1–Ti1 pairs at 2.89 Å and in all of the Ti1–Ti3 pairs at 2.95 Å. An element's sites are numbered as they come in the structure. The real crystal's pattern can be another.", "The values leave out spin–orbit coupling."], "caution": "The crystal's structure or ground state is in some doubt; see the notes after the results.", "structure": {"cell": {"a": 16.877, "b": 3.357, "c": 6.441, "beta": 105.06}, "sites": [["Ti", "4i", 0.007, 0, 0.2287], ["Ti", "4i", 0.2063, 0, 0.8347], ["Ti", "4i", 0.4075, 0, 0.4419], ["Ta", "4i", 0.1945, 0, 0.359], ["Nb", "4i", 0.3947, 0, 0.9658]], "relaxed_in": "r²SCAN", "starting_structure": "a calculated one from the Alexandria database"}, "values": {"is_altermagnet": false, "largest_spin_moment_within_a_sphere_μB": 0.46}, "ground_state": {"method": "r²SCAN", "program": "dft", "energy_above_hull_meV_per_atom": 70, "magnetic_order": "antiferromagnetic", "kind_of_order_is_decided_in_this_method": false}, "notes_on_the_results": {"notes": ["It isn't an altermagnet, since a translation takes one spin's atoms to the other's, which makes the two spins' bands the same at every k-point. None of the orders that were searched is one.", "The remaining notes are on the crystal's structure and ground state.", "The magnetic order is undecided, since the lowest states are too close to rank with confidence. Only some starts reach its moments, and DFT often gives such a metal moments that the real one lacks, so this one's may not be real."]}}